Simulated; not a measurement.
{"series": "Ions by the loss of SiCl3 from Si(SiCl3)Clₙ, in the gas", "what_changes": "the number of Cl ligands, n", "about": "These values are gathered from the members' own records, and the series may have further members that aren't given here. A pair of members is compared in the methods that have both. The methods disagree on it if two put it in opposite orders, each by more than any stated margin, and it's otherwise too close to tell if one is within that margin. Signs are counted likewise. A percentage is null where the mean size is within the margin. Agreement between methods doesn't show that they're right.", "quantities": [{"quantity": "the threshold at 0 K of dissociative attachment, with the electron on what is lost, in eV", "methods_and_checks": ["A threshold is the least energy that an electron has to bring for the parts at rest, with no barrier or resonance calculated, and a negative one means that the step gives out energy. Single points in PySCF, in a triple-zeta basis with diffuse functions (quadruple zeta for CCSD(T)), on ωB97X-D3(BJ) structures, with a shared spin–orbit shift and, unless the value is vertical, zero-point energy. A member may never have been made. Each ion has the lowest form that any start reached. Other isomers weren't searched for, and may lie lower. Thresholds of attachment aren't checked against measurements."], "members": [{"member": "e⁻ + Si(SiCl3) → Si + SiCl3⁻", "ωB97M-V": -0.22, "PBE0-D3(BJ)": 0.01, "r²SCAN-D4": 0.02, "B2GP-PLYP-D3(BJ)": -0.16, "CCSD(T)": -0.23}, {"member": "e⁻ + Si(SiCl3)Cl → SiCl + SiCl3⁻", "ωB97M-V": -0.42, "PBE0-D3(BJ)": -0.31, "r²SCAN-D4": -0.35, "B2GP-PLYP-D3(BJ)": -0.31, "CCSD(T)": -0.35}, {"member": "e⁻ + Si(SiCl3)Cl2 → SiCl2 + SiCl3⁻", "ωB97M-V": -1.61, "PBE0-D3(BJ)": -1.11, "r²SCAN-D4": -1.03, "B2GP-PLYP-D3(BJ)": -1.24, "CCSD(T)": -1.38}], "agreement": {"margin": 0.05, "all methods": {"on_each_member's_sign": {"agree": 2, "disagree": 0, "too_close_to_tell": 1}, "on_each_pair's_order": {"agree": 3, "disagree": 0}}, "PBE0-D3(BJ) against ωB97M-V": {"on_each_member's_sign": {"agree": 2, "disagree": 0, "too_close_to_tell": 1}, "on_each_pair's_order": {"agree": 3, "disagree": 0}, "mean_difference": 0.28, "mean_absolute_difference_as_percent_of_the_mean_size": 37.3, "mean_absolute_difference_in_changes_between_members_as_percent_of_their_mean_size": 28.1}, "r²SCAN-D4 against ωB97M-V": {"on_each_member's_sign": {"agree": 2, "disagree": 0, "too_close_to_tell": 1}, "on_each_pair's_order": {"agree": 3, "disagree": 0}, "mean_difference": 0.297, "mean_absolute_difference_as_percent_of_the_mean_size": 39.6, "mean_absolute_difference_in_changes_between_members_as_percent_of_their_mean_size": 36.7}, "B2GP-PLYP-D3(BJ) against ωB97M-V": {"on_each_member's_sign": {"agree": 3, "disagree": 0}, "on_each_pair's_order": {"agree": 3, "disagree": 0}, "mean_difference": 0.18, "mean_absolute_difference_as_percent_of_the_mean_size": 24.0, "mean_absolute_difference_in_changes_between_members_as_percent_of_their_mean_size": 22.3}, "CCSD(T) against ωB97M-V": {"on_each_member's_sign": {"agree": 3, "disagree": 0}, "on_each_pair's_order": {"agree": 3, "disagree": 0}, "mean_difference": 0.0967, "mean_absolute_difference_as_percent_of_the_mean_size": 13.8, "mean_absolute_difference_in_changes_between_members_as_percent_of_their_mean_size": 17.3}}}, {"quantity": "the threshold at 0 K of dissociative ionisation, in eV", "methods_and_checks": ["A threshold is the least energy that an electron has to bring for the parts at rest, with no barrier or resonance calculated, and a negative one means that the step gives out energy. Single points in PySCF, in a triple-zeta basis with diffuse functions (quadruple zeta for CCSD(T)), on ωB97X-D3(BJ) structures, with a shared spin–orbit shift and, unless the value is vertical, zero-point energy. A member may never have been made. Each ion has the lowest form that any start reached. Other isomers weren't searched for, and may lie lower. The check that follows covers only the members that are marked as within it. On 16 measured thresholds of dissociative ionisation (of halomethanes, three hydrides and three carbonyls), ωB97M-V is off by a mean of 0.25 eV (2.1%), which passes the limit of 3% that was set beforehand, as do its trends."], "members": [{"member": "e⁻ + Si(SiCl3) → Si⁺ + SiCl3 + 2 e⁻", "ωB97M-V": 10.7, "PBE0-D3(BJ)": 10.99, "r²SCAN-D4": 11.0, "B2GP-PLYP-D3(BJ)": 10.69, "CCSD(T)": 10.8}, {"member": "e⁻ + Si(SiCl3)Cl → SiCl⁺ + SiCl3 + 2 e⁻", "ωB97M-V": 9.73, "PBE0-D3(BJ)": 9.93, "r²SCAN-D4": 9.82, "B2GP-PLYP-D3(BJ)": 9.81, "CCSD(T)": 9.86}, {"member": "e⁻ + Si(SiCl3)Cl2 → SiCl2⁺ + SiCl3 + 2 e⁻", "ωB97M-V": 11.04, "PBE0-D3(BJ)": 11.15, "r²SCAN-D4": 10.99, "B2GP-PLYP-D3(BJ)": 11.11, "CCSD(T)": 11.16}, {"member": "e⁻ + Si2Cl6 → SiCl3⁺ + SiCl3 + 2 e⁻", "ωB97M-V": 11.11, "PBE0-D3(BJ)": 11.13, "r²SCAN-D4": 10.98, "B2GP-PLYP-D3(BJ)": 11.14, "CCSD(T)": 11.19}], "agreement": {"margin": 0.05, "all methods": {"on_each_member's_sign": {"agree": 4, "disagree": 0}, "on_each_pair's_order": {"agree": 3, "disagree": 0, "too_close_to_tell": 3}}, "PBE0-D3(BJ) against ωB97M-V": {"on_each_member's_sign": {"agree": 4, "disagree": 0}, "on_each_pair's_order": {"agree": 5, "disagree": 0, "too_close_to_tell": 1}, "mean_difference": 0.155, "mean_absolute_difference_as_percent_of_the_mean_size": 1.5, "mean_absolute_difference_in_changes_between_members_as_percent_of_their_mean_size": 20.1}, "r²SCAN-D4 against ωB97M-V": {"on_each_member's_sign": {"agree": 4, "disagree": 0}, "on_each_pair's_order": {"agree": 3, "disagree": 0, "too_close_to_tell": 3}, "mean_difference": 0.0525, "mean_absolute_difference_as_percent_of_the_mean_size": 1.3, "mean_absolute_difference_in_changes_between_members_as_percent_of_their_mean_size": 31.9}, "B2GP-PLYP-D3(BJ) against ωB97M-V": {"on_each_member's_sign": {"agree": 4, "disagree": 0}, "on_each_pair's_order": {"agree": 5, "disagree": 0, "too_close_to_tell": 1}, "mean_difference": 0.0425, "mean_absolute_difference_as_percent_of_the_mean_size": 0.4, "mean_absolute_difference_in_changes_between_members_as_percent_of_their_mean_size": 6.9}, "CCSD(T) against ωB97M-V": {"on_each_member's_sign": {"agree": 4, "disagree": 0}, "on_each_pair's_order": {"agree": 5, "disagree": 0, "too_close_to_tell": 1}, "mean_difference": 0.108, "mean_absolute_difference_as_percent_of_the_mean_size": 1.0, "mean_absolute_difference_in_changes_between_members_as_percent_of_their_mean_size": 3.8}}}, {"quantity": "the threshold at 0 K of dissociative attachment, with the electron on what remains, in eV", "methods_and_checks": ["A threshold is the least energy that an electron has to bring for the parts at rest, with no barrier or resonance calculated, and a negative one means that the step gives out energy. Single points in PySCF, in a triple-zeta basis with diffuse functions (quadruple zeta for CCSD(T)), on ωB97X-D3(BJ) structures, with a shared spin–orbit shift and, unless the value is vertical, zero-point energy. A member may never have been made. Each ion has the lowest form that any start reached. Other isomers weren't searched for, and may lie lower. Thresholds of attachment aren't checked against measurements."], "members": [{"member": "e⁻ + Si(SiCl3) → Si⁻ + SiCl3", "ωB97M-V": 1.52, "PBE0-D3(BJ)": 1.36, "r²SCAN-D4": 1.19, "B2GP-PLYP-D3(BJ)": 1.44, "CCSD(T)": 1.28}, {"member": "e⁻ + Si(SiCl3)Cl → SiCl⁻ + SiCl3", "ωB97M-V": 1.5, "PBE0-D3(BJ)": 1.18, "r²SCAN-D4": 0.98, "B2GP-PLYP-D3(BJ)": 1.37, "CCSD(T)": 1.34}, {"member": "e⁻ + Si(SiCl3)Cl2 → SiCl2⁻ + SiCl3", "ωB97M-V": 0.34, "PBE0-D3(BJ)": 0.39, "r²SCAN-D4": 0.32, "B2GP-PLYP-D3(BJ)": 0.44, "CCSD(T)": 0.37}, {"member": "e⁻ + Si2Cl6 → SiCl3⁻ + SiCl3", "ωB97M-V": 0.33, "PBE0-D3(BJ)": 0.39, "r²SCAN-D4": 0.31, "B2GP-PLYP-D3(BJ)": 0.46, "CCSD(T)": 0.45}], "agreement": {"margin": 0.05, "all methods": {"on_each_member's_sign": {"agree": 4, "disagree": 0}, "on_each_pair's_order": {"agree": 4, "disagree": 1, "too_close_to_tell": 1}}, "PBE0-D3(BJ) against ωB97M-V": {"on_each_member's_sign": {"agree": 4, "disagree": 0}, "on_each_pair's_order": {"agree": 4, "disagree": 0, "too_close_to_tell": 2}, "mean_difference": -0.0925, "mean_absolute_difference_as_percent_of_the_mean_size": 16.0, "mean_absolute_difference_in_changes_between_members_as_percent_of_their_mean_size": 28.5}, "r²SCAN-D4 against ωB97M-V": {"on_each_member's_sign": {"agree": 4, "disagree": 0}, "on_each_pair's_order": {"agree": 4, "disagree": 0, "too_close_to_tell": 2}, "mean_difference": -0.223, "mean_absolute_difference_as_percent_of_the_mean_size": 24.1, "mean_absolute_difference_in_changes_between_members_as_percent_of_their_mean_size": 38.3}, "B2GP-PLYP-D3(BJ) against ωB97M-V": {"on_each_member's_sign": {"agree": 4, "disagree": 0}, "on_each_pair's_order": {"agree": 4, "disagree": 0, "too_close_to_tell": 2}, "mean_difference": 0.005, "mean_absolute_difference_as_percent_of_the_mean_size": 11.9, "mean_absolute_difference_in_changes_between_members_as_percent_of_their_mean_size": 20.3}, "CCSD(T) against ωB97M-V": {"on_each_member's_sign": {"agree": 4, "disagree": 0}, "on_each_pair's_order": {"agree": 4, "disagree": 0, "too_close_to_tell": 2}, "mean_difference": -0.0625, "mean_absolute_difference_as_percent_of_the_mean_size": 14.9, "mean_absolute_difference_in_changes_between_members_as_percent_of_their_mean_size": 26.8}}}]}